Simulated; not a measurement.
{"reaction": "WOF4(AsH3) → WOF4 + AsH3", "what": "Loss of AsH3 from (arsine)tetrafluorooxotungsten as a neutral molecule, in the gas", "ligands": {"AsH3": "arsine"}, "about": "Each species is calculated as one uncharged molecule in vacuum, in its lowest form found, whatever its form in a real solid, liquid or vapour. Molecules are chosen to fill series, and some have never been made.", "series": ["Loss of L from WOF4L as a neutral molecule, in the gas"], "method": {"program": "The DFT code, in Gaussian basis sets, with all electrons and scalar relativity (X2C).", "structures": "Shapes, conformers and spins were searched with the learned potential OrbMol-v2. The lowest few of each spin were then relaxed in PBE0-D3(BJ), which also gave the harmonic vibrations. That used x2c-TZVPPall on C and H, and the energies' basis on other atoms.", "energies": "Single points on those structures, each with a search for lower electronic states, in x2c-TZVPPall (quadruple zeta from K on) with added diffuse functions, and with no counterpoise correction. Open shells are unrestricted, and so is a singlet where that lowers it. Each species has the spin that is lowest in ωB97M-V, which is the main method. ωB97M(2) is a double hybrid.", "CCSD(T)": "On restricted Hartree–Fock orbitals, in x2c-TZVPPall, plus MP2's change on going to x2c-QZVPPall with added diffuse functions. Hf to Hg instead have cc-pwCVTZ-PP and cc-pwCVQZ-PP, with core potentials. The valence is correlated, with any shells just under it, and the rest is frozen. It isn't extrapolated to a complete basis.", "thermal_terms": "An ideal gas at 1 bar, of rigid rotors with PBE0-D3(BJ)'s unscaled harmonic vibrations. The entropy of modes under about 100 cm⁻¹ is damped by Grimme's formula. Only one conformer counts, so entropies and free energies of floppy molecules are rough. All the methods share these terms, and the spin–orbit shift.", "charges_and_bond_orders": "Intrinsic charges and spin populations come from the DFT code's own form of intrinsic atomic orbitals, and bond orders are Wiberg–Mayer indices in similar orbitals.", "spin_orbit_coupling": "Its shift is that of self-consistent two-component PBE0, in a triple-zeta basis with spin–orbit core potentials on heavy atoms. A light degenerate radical has its first-order lowering instead, and a free F, Cl or Br atom has its hydride's shift plus that lowering (an atom's from the DFT code's built-in PBE atom)."}, "check_against_measurements": "On 25 measured binding enthalpies of neutral ligands (mostly CO on transition metals, and amines and ethers on group 13), ωB97M-V is off by a mean of 13 kJ/mol (12%), and misses the marks that were set beforehand. Its changes between like molecules are 52% off, and 23 of the 27 clear ones have the right sign. The other methods' mean errors are PBE0-D3(BJ) 14% (a miss), r²SCAN-D4 17% (a miss), ωB97M(2) 27% (a miss), CCSD(T) 9.9% on 18. CCSD(T)'s leaves out 2 cases with a free Cu atom or opposed spins, withheld by a rule made after this check showed that such values can be far off.", "check_of_the_search": "Of 139 random reactions that were searched again, with 2.5 times the effort and other random starts, 0 of 263 species and 2 of 32 saddles came out over 4 kJ/mol lower. The largest fall in a barrier was 41 kJ/mol (13%). The reaction enthalpies moved by a mean of 0.1 kJ/mol (0.04%). That leaves out 1 whose repeat hadn't ended.", "products_less_reactants": {"enthalpy_at_298_K_kJ_per_mol": {"ωB97M-V": 33.4, "PBE0-D3(BJ)": 33.8, "r²SCAN-D4": 31.8, "ωB97M(2)": 39.2, "CCSD(T)": 36.0}, "agreement": "The 5 values agree on its sign. They span 7 kJ/mol, or 22% of ωB97M-V's.", "its_parts_kJ_per_mol": {"ωB97M-V electronic energy": 39.8, "spin–orbit shift": -0.2, "PBE0-D3(BJ) zero-point energy": -5.2, "heating to 298 K": -1.0}, "PBE0-D3(BJ)_entropy_at_298_K_J_per_mol_K": 134, "ωB97M-V_Gibbs_energy_at_1_bar_kJ_per_mol": {"298 K": -7, "500 K": -36, "700 K": -64}, "D3(BJ)_dispersion's_part_of_PBE0's_value_kJ_per_mol": 9.5}, "the_broken_bond_in_PBE0-D3(BJ)": {"ligand": "AsH3", "distances_Å": {"W–As": 3.076}, "bond_order": 0.19, "relaxed_force_constant_N_per_m": 27, "ligand's_intrinsic_charge_e": 0.12, "ligand's_Bader_charge_e": 0.11, "electronic_energy_to_part_the_unrelaxed_fragments_kJ_per_mol": 51, "their_relaxation_afterwards_kJ_per_mol": {"the rest": -7, "the ligand": -3}}, "ceilings_on_the_rate": {"method": "A rough ceiling, as no path was searched: the equilibrium constant, times the rate at which the two products would rejoin if every collision of hard spheres 5 Å across did so, and at most kT/h. A barrier to rejoining, a change of spin or the need to line up makes the real rate lower, perhaps by powers of ten. It's the forward rate alone, in the high-pressure limit, so a small molecule at a reactor's pressure can be far slower, and a surface far faster. The rates aren't checked against measurements, and an error of 10 kJ/mol changes one 8-fold at 300 °C. The methods share their entropies, whose error can be tenfold too, and isn't in the spread.", "200 °C": {"log10_of_the_rate_per_s": {"ωB97M-V": 13.0, "PBE0-D3(BJ)": 13.0, "r²SCAN-D4": 13.0, "ωB97M(2)": 12.6, "CCSD(T)": 12.9}, "spread_across_methods_in_powers_of_ten": 0.4, "at the cap that kT/h sets": ["ωB97M-V", "PBE0-D3(BJ)", "r²SCAN-D4"]}, "300 °C": "In every method it's at the cap that kT/h sets, 10^13.1 per s, so the energies don't limit it.", "400 °C": "In every method it's at the cap that kT/h sets, 10^13.1 per s, so the energies don't limit it."}, "species": [{"species": "WOF4(AsH3)", "name": "(arsine)tetrafluorooxotungsten", "formula": "H3AsF4OW", "spin": "singlet", "starts_relaxed": {"by the learned potential": 32, "by DFT, until clearly higher": 2}, "in_PBE0-D3(BJ)": {"bonds_to_the_centre": [{"ligand": "O", "count": 1, "distances_Å": {"W–O": 1.67}, "bond_order": 1.94, "relaxed_force_constant_N_per_m": 1010, "ligand's_intrinsic_charge_e": -0.48}, {"ligand": "F", "count": 4, "distances_Å": {"W–F": 1.853}, "bond_order": 0.74, "relaxed_force_constant_N_per_m": 455, "ligand's_intrinsic_charge_e": -0.47}, {"ligand": "AsH3", "count": 1, "distances_Å": {"W–As": 3.076}, "bond_order": 0.19, "relaxed_force_constant_N_per_m": 27, "ligand's_intrinsic_charge_e": 0.12}], "angles_degrees": {"As–W–F": [77, 78, 79], "As–W–O": [179], "F–W–F": [87, 88, 156], "F–W–O": [102]}, "centre's_charge_e": {"intrinsic": 2.22, "Bader": 3.26}, "dipole_moment_D": 3.41, "highest_filled_level_eV": -8.97, "orbital_gap_eV": 5.57, "zero_point_energy_kJ_per_mol": 96.5, "entropy_at_298_K_J_per_mol_K": 429, "strongest_harmonic_infrared_bands_[cm⁻¹,km/mol]": [[680, 414], [903, 104], [1090, 198], [2261, 64], [2281, 74]], "atoms_Å": "W 0.000 0.000 0.000; O 1.411 0.039 -0.892; F -1.286 -0.193 -1.320; F 0.630 0.174 1.734; F -0.197 -1.810 0.341; F -0.461 1.794 0.074; As -2.612 -0.025 1.625; H -3.322 -1.303 1.983; H -3.825 0.688 1.090; H -2.663 0.580 3.001"}}, {"species": "WOF4", "name": "tetrafluorooxotungsten", "formula": "F4OW", "spin": "singlet", "starts_relaxed": {"by the learned potential": 16, "by DFT, until clearly higher": 3}, "in_PBE0-D3(BJ)": {"bonds_to_the_centre": [{"ligand": "O", "count": 1, "distances_Å": {"W–O": 1.666}, "bond_order": 1.96, "relaxed_force_constant_N_per_m": 1038, "ligand's_intrinsic_charge_e": -0.49}, {"ligand": "F", "count": 4, "distances_Å": {"W–F": 1.843}, "bond_order": 0.77, "relaxed_force_constant_N_per_m": 486, "ligand's_intrinsic_charge_e": -0.45}], "angles_degrees": {"F–W–F": [86, 149], "F–W–O": [105]}, "centre's_charge_e": {"intrinsic": 2.3, "Bader": 3.28}, "dipole_moment_D": 0.4, "highest_filled_level_eV": -11.69, "orbital_gap_eV": 7.7, "zero_point_energy_kJ_per_mol": 34.0, "entropy_at_298_K_J_per_mol_K": 340, "strongest_harmonic_infrared_bands_[cm⁻¹,km/mol]": [[239, 43], [302, 13], [705, 451], [744, 46], [1106, 109]], "atoms_Å": "W 0.000 0.000 0.000; O -1.034 -1.286 0.222; F -0.773 1.410 0.900; F 1.381 -0.655 -1.030; F -0.579 0.834 -1.538; F 1.187 -0.078 1.408"}}, {"species": "AsH3", "name": "arsine", "formula": "H3As", "smiles": "[AsH3]", "spin": "singlet"}], "run_times": ["search over shapes, conformers and spins, with the learned potential OrbMol-v2, 3 runs (4 to 10 atoms): 18 to 48 s each on 4 vCPUs (AMD EPYC).", "PBE0-D3(BJ) relaxations and vibrations, in the DFT code (10 atoms): 187 s on 8 vCPUs (AMD EPYC).", "single points in four functionals, with PBE0's charges and bond orders, in the DFT code (10 atoms): 69 s on 8 vCPUs (AMD EPYC).", "PBE0-D3(BJ) relaxations and vibrations, in the DFT code, 2 runs (4 to 6 atoms): 25 to 369 s each on 4 vCPUs (AMD EPYC).", "single points in four functionals, with PBE0's charges and bond orders, in the DFT code, 2 runs (4 to 6 atoms): 11 to 45 s each on 4 vCPUs (AMD EPYC).", "PBE0 single points without and with spin–orbit coupling, in the DFT code, 3 runs (4 to 10 atoms): 3 to 11 s each on 4 vCPUs (AMD EPYC).", "CCSD(T) in a triple-zeta basis, and MP2 in a quadruple-zeta one, in the DFT code, 2 runs (6 to 10 atoms): 30 to 367 s each on 16 vCPUs (AMD EPYC).", "CCSD(T) in a triple-zeta basis, and MP2 in a quadruple-zeta one, in the DFT code (4 atoms): 5 s on 4 vCPUs (AMD EPYC).", "PBE0-D3(BJ) single points of the two unrelaxed fragments, in the DFT code (6 atoms): 9 s on 4 vCPUs (AMD EPYC)."]}